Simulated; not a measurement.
{"material": "amorphous SiO₂/largely crystalline HfO₂ with an oxide layer of 75% Pb and 25% Th", "family": "dipole layers between amorphous silica and largely crystalline hafnia", "design": {"dopant": "Pb", "codopant": "Th", "share": 25}, "added_cations_1e14_per_cm2": {"Pb": 5.44, "Th": 1.81}, "method": "Learned potentials made this structure. NEP89 quenched the two films, and PET-MAD relaxed them, and then, with every mass set to 25 u, melted the middle of the stack at 5000 K, held it at 3200 K for 4.5 ps, cooled it to 1400 K in 9 ps and then to 100 K, and relaxed it. r²SCAN at 500 eV (PAW, Γ point, dipole correction) then relaxed it for up to 12 steps, towards 0.12 eV/Å. Atoms tagged 0 stayed where the potentials put them, and those tagged 2 moved as one body. The undoped stacks' and crystalline oxides' values were calculated beforehand in the DFT code, with the same PAW files. A threshold shift is the vacuum step of a blank, which is the same stack with a layer of HfO₂, less this stack's.", "check_against_measurements": "This method missed its check: for six elements, differences between mean shifts were 0.32 V off, where 0.25 was allowed and predicting no change gives 0.44. That supports a large change's direction, and not its size. The other quantities are unchecked. No measured shift was compared for Pb. No measured shift was compared for Th.", "limits": "There is no silicon channel, gate metal or fixed charge, and the layer was put at the interface by hand. The potentials have no explicit long-range electrostatics. PET-MAD's energies favour large dipoles more than r²SCAN's do, so it probably exaggerates differences between layers. The slab's free faces can set its gap. The melt's height is fixed by an assumed volume for each oxide, which the added thickness mostly repeats.", "note": "This is one small glass. Its step scatters from glass to glass by 0.6 to 1.2 V, depending on the layer, so only the mean of many is a prediction. A state's shares are as the DFT code divides it among the atoms, and another division would give other shares.", "zero_of_the_shifts": "The blank only adds HfO₂ to HfO₂, which should shift nothing, yet its vacuum step lies 0.26 ± 0.05 V from that of the stack with no layer, for an unknown cause. So the zero of these shifts is unsure by about that much, and those from the blank were mostly more negative than the measured ones.", "threshold_shift_of_all_cells_V": {"mean": -0.705, "standard_error": 0.078, "cells": 128, "mean_from_the_stack_with_no_layer": -0.44}, "r2SCAN": {"vacuum_step_hafnia_less_silica_eV": -0.227, "slab_gap_eV": 3.141, "highest_filled_state_shares": {"Si": 0.0, "O": 0.95, "Hf": 0.04, "Pb": 0.01, "Th": 0.0}, "lowest_empty_state_shares": {"Si": 0.04, "O": 0.4, "Hf": 0.01, "Pb": 0.53, "Th": 0.01}, "threshold_shift_V": -1.281, "largest_force_left_eV_per_angstrom": 0.053, "dopants": {"Pb": {"effective_coordination_number": 2.83, "oxygen_bond_angstrom": 2.306, "share_of_its_oxygens_on_Si": 0.44, "share_of_its_oxygens_on_Hf": 0.72}, "Th": {"effective_coordination_number": 5.89, "oxygen_bond_angstrom": 2.349, "share_of_its_oxygens_on_Si": 0.25, "share_of_its_oxygens_on_Hf": 0.75}}, "Si_O_Si_bridges": 44, "oxygens_on_one_Si": 8, "O_O_bonds": 0}, "structure_from_the_learned_potentials": {"cell_angstrom": [10.5, 10.5, 30.0], "elements": "Si O O O O O O Si O Si O O Si O Si Si O O O O O O O Si O Si Si Si O Si O O Si O Si O O O Si Si O O O O O O Si Si O O O O O O Si Si O O O O O Si Si O O O O Si O Si O Si O Hf Hf O Hf Hf Hf O O Hf Hf O O Hf Hf O Hf O O O O O O O Hf O Hf Hf O O O Hf O O O O O O Hf O O Hf O O O Hf O O O Hf O O O Hf O Hf O O O O O O O Hf Hf O Hf Hf O O O O Pb Pb O O Pb Th O O O Pb O Th O O O Pb Pb O", "tags": "000101010101000101100110101010011100000101101001111000110010110010111110122221212221221211212122211112212211221111111222222112211121212112212111111111111111111111", "positions_angstrom": [[4.192, 7.309, 6.357], [10.113, 2.678, 7.033], [5.676, 0.878, 5.235], [3.174, 6.803, 14.133], [7.445, 2.252, 6.74], [5.273, 8.797, 12.916], [2.158, 2.069, 6.511], [4.874, 9.586, 11.585], [2.629, 6.923, 6.129], [2.023, 0.48, 12.177], [1.363, 6.406, 8.457], [2.578, 5.53, 10.825], [7.486, 5.762, 8.691], [6.693, 7.176, 8.578], [5.198, 10.013, 6.054], [8.9, 0.218, 9.766], [8.448, 8.192, 6.49], [7.482, 4.931, 10.044], [7.067, 2.9, 11.726], [10.499, 6.681, 6.09], [5.989, 3.708, 5.367], [3.753, 3.294, 10.262], [1.356, 7.861, 10.592], [3.377, 1.341, 7.307], [9.511, 7.867, 11.744], [1.363, 6.176, 6.83], [0.208, 8.855, 11.147], [5.959, 2.256, 6.117], [3.352, 10.177, 11.72], [1.162, 3.162, 7.193], [6.44, 9.789, 7.075], [10.302, 5.898, 13.377], [1.314, 6.31, 10.089], [10.334, 9.985, 10.034], [8.837, 1.728, 7.337], [5.156, 6.067, 5.997], [8.263, 9.516, 8.893], [6.666, 4.734, 7.737], [5.213, 7.354, 9.195], [0.001, 4.791, 14.564], [4.788, 8.552, 5.451], [8.025, 5.507, 12.306], [4.773, 5.848, 9.601], [4.737, 2.256, 7.217], [8.368, 0.588, 11.244], [1.644, 3.34, 8.748], [6.424, 5.077, 6.143], [7.078, 1.26, 12.003], [7.392, 1.013, 13.55], [1.857, 1.098, 13.659], [4.062, 4.828, 15.61], [8.926, 6.031, 8.008], [8.643, 1.626, 8.945], [3.774, 10.405, 6.723], [2.721, 5.665, 15.205], [6.969, 4.498, 11.5], [4.245, 7.67, 7.954], [7.83, 5.786, 5.642], [5.055, 8.522, 10.32], [1.404, 4.589, 6.506], [1.999, 6.446, 16.428], [9.524, 6.223, 12.01], [8.938, 6.659, 6.497], [8.978, 0.225, 6.725], [0.804, 9.85, 12.298], [2.813, 1.052, 8.804], [10.418, 5.679, 10.73], [2.482, 2.345, 9.765], [1.775, 1.696, 11.079], [4.058, 4.852, 10.633], [5.776, 0.464, 11.418], [8.029, 9.513, 7.283], [7.937, 8.424, 17.159], [9.575, 1.606, 24.338], [4.327, 9.439, 23.238], [0.828, 8.0, 24.762], [6.076, 1.604, 24.339], [9.429, 9.72, 16.996], [9.575, 6.855, 24.337], [10.226, 9.432, 15.029], [2.577, 8.323, 22.945], [7.825, 9.442, 23.241], [2.576, 6.852, 24.335], [4.549, 4.23, 21.123], [0.822, 5.56, 24.704], [0.826, 4.189, 23.236], [9.583, 4.443, 20.188], [7.821, 5.562, 24.711], [6.09, 3.075, 20.144], [1.524, 6.38, 19.319], [7.827, 2.754, 24.765], [0.232, 1.194, 16.299], [6.076, 3.075, 22.949], [8.966, 6.084, 18.844], [7.827, 8.004, 24.765], [4.325, 8.001, 24.763], [7.824, 4.192, 23.239], [9.781, 2.484, 20.024], [7.142, 6.921, 18.118], [6.092, 10.251, 20.373], [7.933, 9.667, 21.11], [2.576, 3.072, 22.944], [4.324, 2.751, 24.763], [2.747, 0.728, 20.693], [7.821, 0.313, 24.713], [9.564, 0.353, 22.754], [4.746, 1.508, 20.18], [8.265, 0.542, 15.944], [0.828, 2.751, 24.762], [2.571, 0.348, 22.753], [2.629, 4.907, 20.351], [7.728, 4.188, 21.066], [3.355, 4.611, 18.547], [4.951, 4.855, 17.457], [4.908, 0.823, 15.948], [2.746, 0.317, 18.688], [5.646, 10.159, 18.447], [0.826, 9.439, 23.237], [9.574, 8.327, 22.95], [6.071, 0.352, 22.753], [0.822, 0.31, 24.706], [4.326, 4.19, 23.236], [2.572, 5.598, 22.752], [6.953, 5.319, 16.744], [2.244, 2.585, 20.115], [6.076, 6.852, 24.338], [6.07, 5.601, 22.751], [5.694, 6.236, 20.837], [9.769, 0.198, 18.681], [0.098, 4.204, 18.306], [4.326, 0.31, 24.709], [0.844, 10.428, 20.941], [6.077, 8.326, 22.95], [0.368, 8.28, 17.369], [9.563, 5.602, 22.752], [4.469, 1.207, 17.884], [9.359, 0.584, 20.601], [9.575, 3.077, 22.95], [2.576, 1.603, 24.336], [0.332, 6.284, 17.758], [4.325, 5.559, 24.708], [6.481, 7.772, 19.887], [2.934, 2.296, 16.89], [0.78, 4.526, 21.155], [3.347, 8.009, 18.842], [3.609, 2.337, 14.768], [9.939, 5.416, 15.96], [7.322, 1.476, 20.256], [5.364, 6.828, 13.892], [1.04, 2.07, 18.191], [6.178, 5.12, 19.272], [5.088, 6.882, 17.596], [5.332, 4.852, 11.782], [1.786, 8.785, 15.599], [5.665, 2.912, 18.108], [9.816, 1.021, 14.302], [3.842, 6.664, 20.563], [1.633, 4.57, 14.634], [9.75, 3.373, 14.345], [8.466, 3.743, 16.737], [6.451, 9.944, 15.265], [4.238, 9.645, 21.085]]}, "structure_after_r2SCAN": {"cell_angstrom": [10.5, 10.5, 30.0], "elements": "Si O O O O O O Si O Si O O Si O Si Si O O O O O O O Si O Si Si Si O Si O O Si O Si O O O Si Si O O O O O O Si Si O O O O O O Si Si O O O O O Si Si O O O O Si O Si O Si O Hf Hf O Hf Hf Hf O O Hf Hf O O Hf Hf O Hf O O O O O O O Hf O Hf Hf O O O Hf O O O O O O Hf O O Hf O O O Hf O O O Hf O O O Hf O Hf O O O O O O O Hf Hf O Hf Hf O O O O Pb Pb O O Pb Th O O O Pb O Th O O O Pb Pb O", "tags": "000101010101000101100110101010011100000101101001111000110010110010111110122221212221221211212122211112212211221111111222222112211121212112212111111111111111111111", "positions_angstrom": [[4.192, 7.309, 6.357], [10.113, 2.678, 7.033], [5.676, 0.878, 5.235], [3.488, 6.929, 14.072], [7.445, 2.252, 6.74], [5.45, 8.904, 12.906], [2.158, 2.069, 6.511], [4.99, 9.63, 11.572], [2.629, 6.923, 6.129], [2.134, 0.492, 12.162], [1.363, 6.406, 8.457], [2.609, 5.522, 10.82], [7.486, 5.762, 8.691], [6.693, 7.176, 8.578], [5.198, 10.013, 6.054], [8.93, 0.213, 9.761], [8.448, 8.192, 6.49], [7.506, 4.942, 10.041], [7.177, 2.922, 11.739], [10.499, 6.681, 6.09], [5.989, 3.708, 5.367], [3.785, 3.302, 10.23], [1.408, 7.867, 10.572], [3.377, 1.341, 7.307], [9.57, 7.9, 11.725], [1.363, 6.176, 6.83], [0.272, 8.877, 11.124], [5.959, 2.256, 6.117], [3.46, 10.21, 11.676], [1.162, 3.162, 7.193], [6.44, 9.789, 7.075], [10.421, 5.969, 13.347], [1.351, 6.31, 10.093], [10.373, 9.985, 9.99], [8.837, 1.728, 7.337], [5.156, 6.067, 5.997], [8.263, 9.516, 8.893], [6.666, 4.734, 7.737], [5.213, 7.354, 9.195], [0.264, 4.933, 14.564], [4.788, 8.552, 5.451], [8.096, 5.531, 12.297], [4.787, 5.852, 9.599], [4.737, 2.256, 7.217], [8.452, 0.592, 11.244], [1.644, 3.34, 8.748], [6.424, 5.077, 6.143], [7.182, 1.281, 12.024], [7.539, 1.055, 13.56], [2.017, 1.104, 13.642], [4.344, 4.964, 15.575], [8.926, 6.031, 8.008], [8.643, 1.626, 8.945], [3.774, 10.405, 6.723], [3.012, 5.82, 15.152], [7.025, 4.512, 11.51], [4.245, 7.67, 7.954], [7.83, 5.786, 5.642], [5.111, 8.538, 10.311], [1.404, 4.589, 6.506], [2.311, 6.603, 16.381], [9.59, 6.256, 12.006], [8.938, 6.659, 6.497], [8.978, 0.225, 6.725], [0.909, 9.873, 12.245], [2.813, 1.052, 8.804], [10.453, 5.688, 10.717], [2.507, 2.358, 9.762], [1.817, 1.712, 11.079], [4.1, 4.85, 10.646], [5.88, 0.518, 11.393], [8.029, 9.513, 7.283], [8.247, 8.687, 17.184], [9.938, 1.954, 24.363], [4.69, 9.787, 23.262], [1.191, 8.348, 24.786], [6.439, 1.952, 24.363], [9.764, 9.959, 17.039], [9.938, 7.203, 24.362], [10.361, 9.555, 14.974], [2.94, 8.671, 22.969], [8.188, 9.79, 23.265], [2.939, 7.2, 24.359], [4.919, 4.542, 21.136], [1.186, 5.908, 24.728], [1.189, 4.537, 23.26], [9.954, 4.718, 20.195], [8.184, 5.91, 24.735], [6.446, 3.386, 20.142], [1.888, 6.648, 19.283], [8.19, 3.102, 24.789], [0.588, 1.186, 16.315], [6.439, 3.423, 22.973], [9.311, 6.295, 18.788], [8.19, 8.352, 24.789], [4.688, 8.349, 24.788], [8.187, 4.54, 23.263], [10.139, 2.76, 20.039], [7.487, 7.149, 18.105], [6.442, 10.576, 20.392], [8.275, 9.974, 21.13], [2.939, 3.42, 22.968], [4.687, 3.099, 24.787], [3.107, 1.034, 20.729], [8.184, 0.661, 24.737], [9.927, 0.701, 22.778], [5.094, 1.834, 20.186], [8.527, 0.767, 15.997], [1.191, 3.099, 24.787], [2.934, 0.696, 22.777], [2.987, 5.176, 20.337], [8.074, 4.529, 21.066], [3.741, 4.899, 18.546], [5.288, 5.099, 17.41], [5.2, 1.086, 15.972], [3.074, 0.605, 18.729], [5.992, 10.483, 18.463], [1.189, 9.787, 23.261], [9.938, 8.675, 22.974], [6.434, 0.7, 22.777], [1.186, 0.658, 24.73], [4.689, 4.538, 23.26], [2.936, 5.946, 22.776], [7.292, 5.55, 16.691], [2.595, 2.886, 20.093], [6.439, 7.2, 24.362], [6.433, 5.949, 22.776], [6.064, 6.511, 20.831], [10.111, 0.424, 18.734], [0.504, 4.443, 18.329], [4.689, 0.658, 24.733], [1.202, 10.749, 20.97], [6.44, 8.674, 22.974], [0.693, 8.502, 17.316], [9.926, 5.95, 22.776], [4.794, 1.501, 17.917], [9.706, 0.875, 20.641], [9.938, 3.425, 22.974], [2.939, 1.951, 24.36], [0.699, 6.5, 17.733], [4.688, 5.907, 24.732], [6.839, 8.031, 19.848], [3.217, 2.556, 16.909], [1.14, 4.839, 21.169], [3.712, 8.256, 18.774], [3.816, 2.478, 14.789], [10.26, 5.588, 15.962], [7.678, 1.794, 20.272], [5.675, 7.02, 13.993], [1.346, 2.265, 18.209], [6.525, 5.401, 19.238], [5.433, 7.127, 17.502], [5.385, 4.831, 11.766], [1.974, 8.997, 15.455], [6.022, 3.183, 18.093], [10.029, 1.152, 14.325], [4.217, 6.953, 20.524], [1.901, 4.756, 14.556], [10.041, 3.491, 14.417], [8.769, 3.969, 16.802], [6.722, 10.119, 15.385], [4.6, 9.984, 21.111]]}, "run_times": ["melt and quench of 2 cells with the learned potential PET-MAD, 64 runs (162 atoms): 2,107 to 6,017 s each on 4 vCPUs (AMD EPYC, Intel Xeon).", "r²SCAN relaxation, 128 runs (162 atoms): 150 to 1,161 s each on 16 vCPUs (AMD EPYC, Intel Xeon).", "HSE06 single point, 4 runs (162 atoms): 513 to 1,019 s each on 16 vCPUs (AMD EPYC, Intel Xeon)."]}